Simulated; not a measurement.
{"formula": "SrAu2Te2", "space_group": "P-3m1", "property": "electric field gradients and quadrupole couplings", "method": {"name": "r²SCAN+rVV10", "program": "dft", "known_error": "These runs use's own PAW data, which differ from the ground state's."}, "notes": ["The gradients are for atoms at rest. Vzz is the tensor's principal value of largest size. A coupling is the size of eQVzz/h, for the isotope's tabulated quadrupole moment Q (Stone, IAEA, INDC(NDS)-0833, 2021).", "Spin–orbit coupling is left out, which can move the gradients at and beside Au and Te. In our tests it moved some heavy elements' by next to nothing, and Bi's in Bi₂Se₃ by over half."], "caution": "Some of these results are doubtful; see the notes after them.", "structure": {"cell": {"a": 4.667, "c": 7.799}, "sites": [["Sr", "1a", 0, 0, 0], ["Au", "2d", "1/3", "2/3", 0.2569], ["Te", "2d", "1/3", "2/3", 0.7161]], "relaxed_in": "r²SCAN+rVV10", "starting_structure": "a calculated one from the Alexandria database"}, "values": {"sites": {"Sr": {"Vzz_1e21_V_per_m2": 0.38, "asymmetry": 0.0, "isotope": "87Sr", "quadrupole_coupling_size_MHz": 2.78, "highest_NQR_line_MHz": 0.464}, "Au": {"Vzz_1e21_V_per_m2": 33.1, "asymmetry": 0.0, "Vzz_axis": "along c", "isotope": "197Au", "quadrupole_coupling_size_MHz": 438, "highest_NQR_line_MHz": 219}, "Te": {"Vzz_1e21_V_per_m2": -38.4, "asymmetry": 0.0}}}, "ground_state": {"method": "r²SCAN+rVV10", "program": "dft", "energy_above_hull_meV_per_atom": 121, "magnetic_order": "none"}, "notes_on_the_results": {"notes": ["By Löwdin's projections in the DFT code, Au's d orbitals hold 9.74 electrons, and dxy + dx²−y² − (dxz + dyz)/2 − dz² is −0.04, with z along the axis of Vzz. These counts move charge from anions to cations, so they compare only between sites with like neighbours, and to about 0.03 electron. A positive imbalance makes Vzz more positive, but uneven p orbitals, which aren't counted, often outweigh it.", "The gradient at Au is less sure than the known error says. Those of linear gold(I) were 11 to 38% too small, and those of square-planar gold(III) up to 1.9 mm/s off, most of all where the measured one is near zero.", "At Sr and Te, a coarser mesh of k-points may change the gradient by up to a quarter, or by 0.04 × 10²¹ V/m² where it is small."]}, "run_times": {"this_property": ["r²SCAN+rVV10 single point with electric field gradients (5 atoms, 3,300 k-points): 60 s on 4 vCPUs (Intel Xeon).", "r²SCAN+rVV10 single point with electric field gradients on a coarser k-mesh as a check (5 atoms, 1,536 k-points): 34 s on 4 vCPUs (Intel Xeon).", "r²SCAN+rVV10 single point (5 atoms, 756 k-points): 15 s on 4 vCPUs (AMD EPYC).", "Together these used 7.3 vCPU-minutes."]}}